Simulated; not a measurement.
{"formula": "AgCuFeO4", "space_group": "C2/m", "property": "band gap and magnetic moments under pressure", "method": {"name": "r²SCAN+U (U = 2.5 eV on Fe), from cells of slightly less and more volume with the shape and atoms relaxed, at 0 K", "program": "dft", "known_error": "In our tests of r²SCAN on nine mostly stiff crystals without moments, the gap's dE/d ln V was on average 1.0 eV from the measured one and its dE/dP 7 meV per GPa, though a soft crystal's error per GPa can be many times that, and those tests say nothing of a magnet's slopes."}, "notes": ["The remaining notes are on the crystal's structure and ground state.", "r²SCAN binds monovalent Cu in oxides too weakly against divalent Cu and the metal, by about 0.1 eV for each Cu atom in our test against measurement. So it makes Cu₂O unstable against CuO and Cu, though the real one is stable.", "In our tests on oxides, the gap in r²SCAN with a U missed measured ones by 0.5 eV on average, and was about as often too wide as too narrow.", "r²SCAN+U can choose the wrong magnetic order, or give one to a crystal that really has none."], "structure": {"cell": {"a": 11.475, "b": 5.745, "c": 5.504, "beta": 115.52}, "sites": [["Ag", "4i", 0.4018, 0, 0.6167], ["Cu", "2a", 0, 0, 0], ["Cu", "2c", 0, 0, 0.5], ["Fe", "4e", 0.25, 0.25, 0], ["O", "4i", 0.2441, 0, 0.2157], ["O", "4i", 0.2639, 0, 0.7959], ["O", "8j", 0.0391, 0.2071, 0.7846]], "relaxed_in": "r²SCAN+U (U = 2.5 eV on Fe)", "starting_structure": "a calculated one, made by putting other elements into a structure from the Materials Project or the Crystallography Open Database and relaxing it with the learned potential PET-OMat"}, "values": {"gap_slope_with_pressure_meV_per_GPa": -13.3, "gap_slope_with_log_volume_eV": 1.48, "least_direct_gap_slope_with_log_volume_eV": 1.19, "log_moment_slope_with_log_volume": 0.12, "hydrostatic_bulk_modulus_GPa": 111}, "ground_state": {"method": "r²SCAN+U", "program": "dft", "energy_above_hull_meV_per_atom": 104, "band_gap_eV": 0.3, "magnetic_order": "antiferromagnetic"}, "notes_on_the_results": {"notes": ["With 1% less and more volume (steps of 0.01 in ln V), and the shape and atoms relaxed, in the same magnetic order, the pressure changes by +1.14 and −1.08 GPa, which is a bulk modulus of 111 GPa. Each 1% of volume changes a by 0.58%, b by 0.22% and c by 0.27%, and the angles too.", "The r²SCAN+U gap changes by −15 meV when squeezed and by +14 meV when stretched, so dE/d ln V is 1.48 eV and dE/dP is −13.3 meV per GPa.", "The least direct gap changes by −12 meV when squeezed and by +12 meV when stretched, so its dE/d ln V is 1.19 eV and its dE/dP is −10.7 meV per GPa.", "The integral of the spin density's size, which is 0.61 μB per atom, changes by −0.11% when squeezed and by +0.12% when stretched, so d ln m/d ln V is 0.12.", "The remaining notes are on the crystal's structure and ground state.", "The crystal's relaxation began in space group Imma with 14 atoms in the primitive cell, and didn't keep that symmetry."]}, "run_times": {"this_property": ["r²SCAN+U relaxation in a fixed cell, 9 runs (28 atoms, 128 k-points, spin-polarised): from 55 s (2 steps) to 2.9 min (4 steps) on 16 vCPUs, summing to 14 min.", "r²SCAN+U single point with band energies, 3 runs (28 atoms, 128 k-points, bands at 151 k-points, spin-polarised): 89 s to 2.2 min each on 16 vCPUs (Intel Xeon), summing to 5.3 min.", "Together these used 5.0 vCPU-hours."]}}